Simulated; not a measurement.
{"formula": "Mn(C3H11PON)Cl3·2H2O", "space_group": "P2_1", "property": "a calculation that gave no result", "of": {"calculation": "magnetocrystalline anisotropy", "settings": {"functional": "r2SCAN", "self-consistent": false}}, "method": {"name": "magnetocrystalline anisotropy, for the crystal as relaxed in r²SCAN+rVV10", "program": "dft"}, "notes": ["The remaining notes are on the crystal's structure and ground state.", "Without a U, the gap in r²SCAN+rVV10 of a compound with moments on an open d shell can be several times too narrow.", "r²SCAN+rVV10 can choose the wrong magnetic order, or give one to a crystal that really has none."], "caution": "The crystal's structure or ground state is in some doubt; see the notes after the results.", "structure": {"cell": {"a": 6.244, "b": 10.525, "c": 8.45, "beta": 98.76}, "sites": [["N", "2a", 0.1025, -0.0058, 0.4035], ["H", "2a", 0.0014, 0.9843, 0.2957], ["H", "2a", 0.024, 0.0483, 0.4793], ["H", "2a", 0.1251, 0.9027, 0.4479], ["H", "2a", 0.1165, 0.2971, 0.4461], ["H", "2a", 0.1903, 0.8929, -0.0057], ["H", "2a", 0.2152, 0.4053, 0.3104], ["H", "2a", 0.2392, 0.4922, 0.0096], ["H", "2a", 0.3601, 0.8335, 0.1255], ["H", "2a", 0.3332, 0.6957, 0.7217], ["H", "2a", 0.3984, 0.3291, 0.4666], ["H", "2a", 0.3942, 0.5508, 0.1527], ["H", "2a", 0.4055, 0.977, 0.3274], ["H", "2a", 0.4042, 0.0739, 0.4995], ["H", "2a", 0.4563, 0.6295, 0.9087], ["H", "2a", 0.4619, 0.7964, 0.8756], ["Mn", "2a", 0.0089, 0.1854, 0.8687], ["C", "2a", 0.2499, 0.3188, 0.3808], ["C", "2a", 0.3151, 0.049, 0.3824], ["C", "2a", 0.4675, 0.7033, 0.8202], ["P", "2a", 0.2814, 0.1883, 0.2519], ["O", "2a", 0.089, 0.1684, 0.1222], ["O", "2a", 0.2043, 0.8471, 0.0962], ["O", "2a", 0.2419, 0.546, 0.1045], ["Cl", "2a", 0.1898, 0.6956, 0.4193], ["Cl", "2a", 0.2537, 0.0158, 0.7949], ["Cl", "2a", 0.2832, 0.3585, 0.8253]], "relaxed_in": "r²SCAN+rVV10", "starting_structure": "a measured one from the Crystallography Open Database"}, "ground_state": {"method": "r²SCAN+rVV10", "program": "dft", "energy_above_hull_meV_per_atom": 58, "magnetic_order": "ferromagnetic", "kind_of_order_is_decided_in_this_method": false}, "notes_on_the_results": {"notes": ["The anisotropy is not settled, since second variation comes out unstable, and self-consistent runs alone aren't made for an order of so low a symmetry. The finest k-mesh has 20 points, with a smearing of 0.05 eV. An unstable response may be the method's fault, or the calculated collinear order may be no minimum.", "The remaining notes are on the crystal's structure and ground state.", "The magnetic order is undecided, since the lowest states are too close to rank with confidence.", "The gap depends on the order: in r²SCAN+rVV10 and on the same k-points, another state, with opposed spins and no net moment, has a gap that is 0.12 eV wider."]}, "run_times": {"this_calculation": ["r²SCAN single point with force-theorem magnetic anisotropy, stopped by an error, 3 runs (54 atoms, 20 k-points, spin-polarised): 1.8 to 3.2 min each on 16 vCPUs, summing to 7.8 min.", "r²SCAN single point (54 atoms, 20 k-points, spin-polarised): 41 s on 16 vCPUs (Intel Xeon).", "pymatgen, Ewald sums of magnetic dipoles: 1 s on 4 vCPUs (AMD EPYC).", "Together these used 2.3 vCPU-hours."]}}